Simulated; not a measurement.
{"material": "Cu₃Al with Zn on 4 of 18 Cu sites", "family": "alloyed compounds of solder joints and wire bonds", "design": {"compound": "Cu3Al", "pad_additive": "Zn", "pad_percent": 20, "solder_additive": "none", "solder_percent": 20}, "formula": "Cu7Zn2Al3", "started_from": "a structure of the plain compound from a list of calculated crystals, which a learned potential may have relaxed", "space_group_of_that_start": "Pmmn", "method": "r²SCAN, at 0 K, with the cell and atoms relaxed and without spin–orbit coupling", "check_against_measurements": {"summary": "For plain compounds the change of volume passed its check against diffraction, where differences between two missed by 1.6 percentage points (root mean square, 106 crystals), or 2.1 for those of Fe and Co (19). So did an additive's effect on it in alloys without Fe or Co, missing by 0.8 in 10 series. The heat was compared with calorimetry on 52 crystals, and on 11 additions, whose effects it missed by 3.7 kJ for each mole of atoms, against a bar of 2.5, and the energy above rivals is unchecked.", "properties": {"change of volume": {"bar": "missed, with an error in an additive's effect of 1.01 percentage points in alloys with Fe or Co, the only ones that missed, against a bar of 1 and 1.7 for predicting no change", "least_change_taken_as_resolved": "2.2 percentage points"}, "heat of reaction": {"bar": "missed, with an error in a change of 11 kJ for each mole of atoms, against a bar of 8 and 27 for predicting no change", "least_change_taken_as_resolved": "11.1 kJ/mol of atoms"}}}, "warnings": "The compound is in the lowest of the ordered structures that were tried, which isn't always the one that is known, and it may form only when hot or under pressure. Most measured compounds of Cu, Ni, Fe and Co give out more heat than is calculated, so a positive heat needn't mean that one doesn't form. The rivals are the elements and a list of binary compounds, calculated in the same way, with no solid solutions or ternary compounds. Phonons aren't tested.", "volume_change_on_forming_from_the_solid_elements_percent": -4.5, "heat_of_formation_kJ_per_mole_of_atoms": -18.23, "energy_above_its_rivals_kJ_per_mole_of_atoms": 1.29, "rivals_lowest_mixture_by_shares_of_the_atoms": {"Cu5Zn8": 0.271, "Cu9Al4": 0.596, "CuAl": 0.133}, "largest_move_of_an_atom_on_relaxing_angstrom": 0.12, "largest_strain_of_the_cells_shape_percent": 2.8, "passes_the_test_of_stability": true, "test_of_stability": "On relaxing, no atom moves by over 0.6 Å and the cell's shape strains by at most 12%. The crystal also lies at most 5 kJ for each mole of atoms above its rivals, or, if the compound without additives already lies above its own rivals, at most 5 kJ more than that.", "volume_cubic_angstrom_per_atom": 12.469, "density_g_per_cm3": 7.286, "structure_before_relaxing": {"cell_angstrom": [[6.2051, 0.0, 0.0], [2.8649, 6.0178, 0.0], [0.4754, 1.2473, 7.9603]], "symbols": ["Al", "Al", "Cu", "Zn", "Cu", "Cu", "Cu", "Cu", "Al", "Al", "Zn", "Cu", "Cu", "Cu", "Cu", "Cu", "Al", "Al", "Zn", "Zn", "Cu", "Cu", "Cu", "Cu"], "fractional_positions": [[0.2252, 0.1374, 0.6126], [0.10814, 0.19593, 0.05407], [0.05725, 0.47137, 0.77863], [0.27608, 0.86196, 0.88804], [0.47525, 0.13783, 0.86309], [0.3092, 0.46994, 0.02914], [0.85808, 0.1955, 0.80358], [0.6908, 0.53006, 0.97086], [0.89186, 0.80407, 0.94593], [0.7748, 0.8626, 0.3874], [0.72392, 0.13804, 0.11196], [0.94275, 0.52863, 0.22137], [0.14192, 0.8045, 0.19642], [0.97587, 0.1366, 0.36247], [0.52475, 0.86217, 0.13691], [0.35746, 0.19673, 0.30419], [0.55853, 0.47073, 0.27927], [0.44147, 0.52927, 0.72073], [0.39059, 0.80471, 0.44529], [0.60941, 0.19529, 0.55471], [0.80859, 0.47117, 0.52975], [0.64254, 0.80327, 0.69581], [0.19141, 0.52883, 0.47025], [0.02413, 0.8634, 0.63753]]}, "structure_after_relaxing": {"cell_angstrom": [[6.1295, 0.0292, -0.0509], [2.8579, 6.1511, 0.0825], [0.4096, 1.4149, 7.9759]], "symbols": ["Al", "Al", "Cu", "Zn", "Cu", "Cu", "Cu", "Cu", "Al", "Al", "Zn", "Cu", "Cu", "Cu", "Cu", "Cu", "Al", "Al", "Zn", "Zn", "Cu", "Cu", "Cu", "Cu"], "fractional_positions": [[0.20557, 0.15157, 0.60797], [0.11938, 0.20067, 0.0604], [0.05233, 0.47307, 0.77545], [0.28946, 0.85655, 0.89522], [0.46893, 0.13829, 0.85796], [0.30092, 0.47663, 0.02745], [0.86748, 0.18908, 0.80978], [0.69908, 0.52337, 0.97255], [0.88062, 0.79933, 0.9396], [0.79443, 0.84843, 0.39203], [0.71054, 0.14345, 0.10478], [0.94767, 0.52693, 0.22455], [0.13252, 0.81092, 0.19022], [0.96592, 0.14411, 0.35771], [0.53107, 0.86171, 0.14204], [0.36528, 0.19701, 0.31041], [0.55018, 0.48149, 0.2706], [0.44982, 0.51851, 0.7294], [0.3741, 0.81517, 0.43869], [0.6259, 0.18483, 0.56131], [0.79801, 0.47678, 0.52763], [0.63472, 0.80299, 0.68959], [0.20199, 0.52322, 0.47237], [0.03408, 0.85589, 0.64229]]}, "additives_sites": "One ordered arrangement, the lowest that the learned potential PET-MAD found on relaxing candidates. It also gave the starting volume.", "unused_percentage": "Where the design's additive is \"none\", nothing is added, and the percentage beside it has no effect.", "run_times": ["search of arrangements with the learned potential PET-MAD (24 atoms): 68 s on 16 vCPUs (AMD EPYC).", "r²SCAN relaxation of the cell (24 atoms): 292 s on 16 vCPUs (Intel Xeon).", "r²SCAN relaxation of the cell (24 atoms): 245 s on 60 vCPUs (Intel Xeon).", "r²SCAN bands in the DFT code (24 atoms): 49 s on 60 vCPUs (Intel Xeon)."]}